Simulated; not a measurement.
{"formula": "CrMn2Fe5", "space_group": "I4/mmm", "property": "electric field gradients and quadrupole couplings", "method": {"name": "r²SCAN", "program": "dft", "known_error": "In our tests on 74 crystals, none a known magnet or with a U, 83 quadrupole couplings lay typically 10% from the measured ones, but small ones can be far off, and in four salts with nearly degenerate d orbitals Fe's Mössbauer splittings were mostly 1.6 to 3 times too large."}, "notes": ["The gradients are for atoms at rest. Vzz is the tensor's principal value of largest size. A coupling is the size of eQVzz/h, for the isotope's tabulated quadrupole moment Q (Stone, IAEA, INDC(NDS)-0833, 2021). A site's number counts its element's sites in the structure's order.", "The gradients are those of the magnetic state, whose order, uneven filling of the orbitals or slight distortion can give a site a gradient or an asymmetry that the structure's symmetry forbids. Where it makes a site's atoms differ, the largest is given. An NQR line leaves out the hyperfine field of that order, which would split it.", "The remaining notes are on the crystal's structure and ground state.", "r²SCAN puts the magnetic metals Cr, Fe and Co too low in energy beside many of their compounds, so one that has been made can seem unstable, most of all where that element is among its competing phases.", "r²SCAN can give a metal moments that are too large, or that the real one lacks, and can choose the wrong order."], "caution": "Some of these results are doubtful; see the notes after them.", "values": {"sites": {"Cr": {"Vzz_1e21_V_per_m2": 0.36, "asymmetry": 0.0, "isotope": "53Cr", "quadrupole_coupling_size_MHz": 1.31, "highest_NQR_line_MHz": 0.657}, "Mn": {"Vzz_1e21_V_per_m2": 3.25, "asymmetry": 0.11, "Vzz_axis": "at right angles to c", "isotope": "55Mn", "quadrupole_coupling_size_MHz": 25.9, "highest_NQR_line_MHz": 7.76}, "Fe1": {"Vzz_1e21_V_per_m2": 3.36, "asymmetry": 0.0}, "Fe2": {"Vzz_1e21_V_per_m2": 5.13, "asymmetry": 0.1}}}, "structure": {"cell": {"a": 5.891, "c": 5.68}, "sites": [["Cr", "2a", 0, 0, 0], ["Mn", "4c", 0, 0.5, 0], ["Fe", "2b", 0, 0, 0.5], ["Fe", "8f", 0.25, 0.25, 0.25]], "relaxed_in": "r²SCAN", "starting_structure": "a calculated one from the Alexandria database"}, "ground_state": {"method": "r²SCAN", "program": "dft", "energy_above_hull_meV_per_atom": 163, "magnetic_order": "ferrimagnetic"}, "notes_on_the_results": {"notes": ["Among the atoms of Mn, Vzz lies along 2 different directions.", "By Löwdin's projections, Mn's d orbitals hold 5.86 electrons, and dxy + dx²−y² − (dxz + dyz)/2 − dz² is +0.02, with z along the axis of Vzz. These counts move charge from anions to cations, so they compare only between sites with like neighbours, and to about 0.03 electron. A positive imbalance makes Vzz more positive, but uneven p orbitals, which aren't counted, often outweigh it.", "At Cr, Fe1 and Fe2, a coarser mesh of k-points may change the gradient by up to a quarter, or by 0.04 × 10²¹ V/m² where it is small."]}, "run_times": {"this_property": ["r²SCAN single point with electric field gradients, 2 runs (8 atoms, spin-polarised): 19 s (1,944 k-points) and 65 s (16×16×16 k-mesh) on 16 vCPUs (AMD EPYC).", "r²SCAN single point (8 atoms, 864 k-points, spin-polarised): 2.6 min on 4 vCPUs (Intel Xeon).", "Together these used 33 vCPU-minutes."]}}